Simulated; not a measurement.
{"material": "YPt₂ on BP(001)", "family": "metallic compounds on III–V and II–VI semiconductors", "design": {"semiconductor": "BP", "face": "(001)", "contact": "YPt2"}, "name": "YPt₂ on BP(001)", "semiconductor": "BP", "semiconductor_face": "(001)", "contact": "YPt2", "contact_structure": "relaxed from COD 2310882", "contact_space_group": "Fd-3m", "spin": "none, so any magnetic order is left out", "terminating_element": null, "segregated_element": null, "method": "Periodic cells of alternating semiconductor and contact, each with two interfaces and its own orientation of the contact, which takes the strain. The learned potential PET-MAD chose each cell's endings and arrangement. Our DFT code then relaxed all but the semiconductor's middle in r²SCAN (PAW, 480 eV). A barrier joins r²SCAN's Fermi level to the bulk's HSE06 band edges through the electrostatic potential in that middle, with spin–orbit coupling in the valence edge. It and the interface energy are means of the cell's two interfaces. The interface energy is against the bulk semiconductor and the strained contact, whose strain energy is the learned potential's, at the chemical potentials given, which are in the middle of any range that is left free, and against the pure element for any added atoms. That with no reservoir has each cell at the potentials that favour it least, of those that the two crystals allow. A relaxation has settled once its forces are under 0.12 eV/Å and the next step promises under 0.03 eV, or once they are under 0.35 eV/Å and two steps have gained under 0.03 eV.", "check_against_measurements": {"summary": "This method failed its comparison with measurements on such contacts. Against 47 published barriers of cleanly laid contacts on III–V crystals, nearly all pure metals and two on an antimony-covered face, it was 0.30 eV off (root mean square), and 0.19 eV too low on average. The difference between two contacts on one crystal was 0.22 eV off, which is worse than the 0.17 eV of predicting none, though the difference between two semiconductors under one metal did beat that. These compounds, the ordered alloys and interface energies are unchecked. So these values are this method's, and aren't known to be a real contact's.", "properties": {}}, "notes": ["with one cell, the barrier is that of the arrangement found, and another search could give a different one", "every interface is clean and at 0 K; the search lets the outer 3 to 4 Å of each crystal mix, which for a reactive metal can take up most or all of the contact, as that may be only 11 Å thick", "the search is short and can miss the lowest arrangement, and the barriers have no image lowering or band bending", "the k-mesh is shifted to leave out the zone's centre, so states at a band's very edge aren't sampled; a negative barrier means that the Fermi level lies in the band, and its size is rough", "VASP supplied the band edges' small steps from the k-mesh to the true extrema, and the spin–orbit shift"], "caution": "Some of these results are doubtful; see the notes after them.", "electron_barrier_eV": 1.02, "hole_barrier_eV": 0.93, "hse06_band_gap_eV": 1.95, "interface_energy_J_per_m2": 0.78, "interface_energy_with_no_reservoir_J_per_m2": 1.3, "values_are": "means over the cells", "cells_without_a_result": 0, "barrier_standard_error_eV": 0.29, "barrier_standard_error_is": "from the difference between a cell's two interfaces", "chemical_potentials_against_the_elements_eV": {"B": -0.48, "P": -0.48, "Y": -1.78, "Pt": -0.89}, "cells": [{"contact_face": "(100)", "contact_strains_percent": [-6.3, -6.3], "area_angstrom2": 51.3, "formula": "B45P50Pt31Y15", "electron_barrier_eV": 1.02, "hole_barrier_eV": 0.93, "interface_energy_J_per_m2": 0.78, "rough_electron_barriers_at_the_semiconductors_upper_and_lower_faces_from_the_field_in_its_middle_eV": [1.31, 0.73], "k_mesh": [4, 4, 1], "largest_force_eV_per_angstrom": 0.079, "relaxation_settled": true, "thickest_mixed_layer_angstrom": 0.0, "contact_atoms": 46, "contact_atoms_over_3.6_angstrom_from_the_semiconductors": 34, "structure_from_the_learned_potential": {"lattice_angstrom": [[3.205, 6.409, 0.0], [-6.409, 3.205, 0.0], [-1.681, 4.193, 39.14]], "species": ["Y", "Y", "Pt", "Pt", "Pt", "Pt", "Y", "Pt", "Pt", "Y", "Pt", "Y", "P", "P", "P", "P", "P", "B", "B", "B", "B", "B", "P", "P", "P", "P", "P", "B", "B", "B", "B", "B", "P", "P", "P", "P", "P", "B", "B", "B", "B", "B", "P", "P", "P", "P", "P", "B", "B", "B", "B", "B", "P", "P", "P", "P", "P", "B", "B", "B", "B", "B", "P", "P", "P", "P", "P", "B", "B", "B", "B", "B", "P", "P", "P", "P", "P", "B", "B", "B", "B", "B", "P", "P", "P", "P", "P", "B", "B", "B", "B", "B", "P", "P", "P", "P", "P", "B", "B", "B", "B", "B", "P", "P", "P", "P", "P", "Pt", "Pt", "Y", "Pt", "Pt", "Y", "Pt", "Pt", "Y", "Pt", "Pt", "Y", "Pt", "Pt", "Pt", "Pt", "Y", "Y", "Pt", "Pt", "Pt", "Pt", "Y", "Y", "Pt", "Pt", "Pt", "Pt", "Y", "Y", "Pt", "Pt", "Pt", "Pt"], "cartesian_positions_angstrom": [[-4.357, 4.175, -15.231], [1.245, 5.985, -14.738], [0.25, 3.365, -14.59], [-1.226, 7.621, -14.313], [-2.201, 2.532, -14.393], [-3.639, 6.707, -14.106], [-1.641, 4.952, -13.015], [-4.032, 3.29, -12.466], [0.525, 7.176, -12.296], [-0.059, 1.859, -12.272], [1.153, 4.493, -11.953], [-2.605, 7.835, -11.688], [1.492, 6.306, -10.347], [-4.707, 3.761, -10.259], [-1.568, 3.562, -10.208], [-4.846, 6.174, -10.133], [-1.578, 5.854, -10.135], [-0.005, 0.057, -9.226], [-3.176, 3.311, -9.075], [0.008, 6.328, -9.06], [-3.186, 6.327, -9.055], [-0.008, 3.223, -8.998], [-3.17, 8.029, -8.036], [-0.023, 8.02, -8.028], [-0.059, 1.592, -7.948], [0.049, 4.8, -7.864], [-3.202, 4.808, -7.838], [-1.598, 8.025, -6.851], [-1.641, 1.592, -6.825], [1.653, 4.81, -6.804], [-4.839, 4.8, -6.789], [-1.581, 4.81, -6.758], [-4.817, 3.196, -5.674], [1.61, 3.206, -5.668], [1.605, 6.41, -5.673], [-1.607, 3.192, -5.664], [-1.595, 6.428, -5.671], [0.004, 6.412, -4.535], [-3.211, 3.201, -4.534], [-3.199, 6.409, -4.533], [-0.002, 0.001, -4.534], [0.001, 3.205, -4.533], [-3.205, 1.602, -3.399], [-3.205, 4.807, -3.399], [-3.205, 8.012, -3.399], [0.0, 1.602, -3.399], [0.0, 4.807, -3.399], [1.602, 4.807, -2.266], [-1.602, 1.602, -2.266], [-1.602, 4.807, -2.266], [-1.602, 8.012, -2.266], [-4.807, 4.807, -2.266], [1.602, 6.409, -1.133], [-1.602, 3.205, -1.133], [-1.602, 6.409, -1.133], [-4.807, 3.205, -1.133], [1.602, 3.205, -1.133], [-3.205, 6.409, 0.0], [0.0, 0.0, 0.0], [0.0, 3.205, 0.0], [0.0, 6.409, 0.0], [-3.205, 3.205, 0.0], [-3.205, 8.012, 1.133], [0.0, 1.602, 1.133], [0.0, 4.807, 1.133], [-3.205, 1.602, 1.133], [-3.205, 4.807, 1.133], [-1.602, 4.807, 2.266], [-1.602, 8.012, 2.266], [-4.807, 4.807, 2.266], [1.602, 4.807, 2.266], [-1.602, 1.602, 2.266], [-1.602, 6.409, 3.399], [-4.807, 3.205, 3.399], [1.602, 3.205, 3.399], [1.602, 6.409, 3.399], [-1.602, 3.205, 3.399], [-0.0, 3.211, 4.532], [0.004, 6.41, 4.536], [-3.207, 3.199, 4.538], [-3.205, 6.405, 4.528], [-0.001, 0.004, 4.536], [0.001, 4.809, 5.674], [-3.201, 1.593, 5.683], [-3.2, 4.805, 5.668], [-3.208, 8.004, 5.659], [-0.014, 1.617, 5.67], [-4.816, 4.824, 6.78], [-1.616, 7.971, 6.791], [1.611, 4.832, 6.804], [-1.597, 4.783, 6.811], [-1.602, 1.622, 6.84], [-4.818, 3.192, 7.846], [1.594, 3.237, 7.932], [-1.605, 6.348, 7.958], [1.613, 6.431, 7.973], [-1.602, 3.222, 8.015], [-3.296, 3.21, 9.031], [-6.341, 3.218, 9.048], [-3.226, 6.361, 9.093], [-0.006, 6.409, 9.102], [0.04, 3.228, 9.155], [-3.035, 7.996, 10.117], [-3.276, 1.643, 10.167], [-3.688, 4.738, 10.222], [0.37, 1.602, 10.25], [0.109, 4.861, 10.31], [1.925, 4.878, 11.794], [-1.612, 8.094, 11.91], [-1.821, 1.12, 12.36], [-2.986, 3.927, 12.308], [-0.656, 5.077, 12.504], [-5.074, 5.69, 13.076], [-3.249, 7.811, 14.173], [-1.256, 3.086, 14.404], [-4.09, 2.85, 14.756], [-2.44, 5.398, 14.574], [-0.296, 0.7, 14.78], [0.511, 5.33, 15.176], [0.018, 2.515, 16.784], [-1.567, 7.131, 16.506], [-4.054, 6.558, 16.464], [-2.292, 1.453, 16.544], [-2.069, 4.368, 17.304], [3.031, 6.004, 17.488], [-4.576, 4.809, 18.589], [-0.037, 6.269, 18.52], [1.056, 4.012, 18.783], [-3.864, 2.341, 18.601], [-2.642, 6.767, 19.669], [-1.047, 2.084, 19.544], [1.723, 5.892, 20.528], [-2.961, 3.969, 20.647], [-5.423, 3.244, 20.618], [-0.544, 4.797, 20.827], [-0.226, 7.72, 21.781], [1.377, 2.64, 21.817], [-3.155, 7.904, 22.401], [-1.364, 3.115, 22.782], [-0.628, 0.671, 22.824], [-2.221, 5.579, 22.779]]}, "structure_relaxed_in_r2scan": {"lattice_angstrom": [[3.205, 6.409, 0.0], [-6.409, 3.205, 0.0], [-1.659, 4.213, 39.238]], "species": ["Y", "Y", "Pt", "Pt", "Pt", "Pt", "Y", "Pt", "Pt", "Y", "Pt", "Y", "P", "P", "P", "P", "P", "B", "B", "B", "B", "B", "P", "P", "P", "P", "P", "B", "B", "B", "B", "B", "P", "P", "P", "P", "P", "B", "B", "B", "B", "B", "P", "P", "P", "P", "P", "B", "B", "B", "B", "B", "P", "P", "P", "P", "P", "B", "B", "B", "B", "B", "P", "P", "P", "P", "P", "B", "B", "B", "B", "B", "P", "P", "P", "P", "P", "B", "B", "B", "B", "B", "P", "P", "P", "P", "P", "B", "B", "B", "B", "B", "P", "P", "P", "P", "P", "B", "B", "B", "B", "B", "P", "P", "P", "P", "P", "Pt", "Pt", "Y", "Pt", "Pt", "Y", "Pt", "Pt", "Y", "Pt", "Pt", "Y", "Pt", "Pt", "Pt", "Pt", "Y", "Y", "Pt", "Pt", "Pt", "Pt", "Y", "Y", "Pt", "Pt", "Pt", "Pt", "Y", "Y", "Pt", "Pt", "Pt", "Pt"], "cartesian_positions_angstrom": [[-4.37, 4.188, -15.266], [1.262, 5.999, -14.634], [0.228, 3.367, -14.658], [-1.22, 7.564, -14.314], [-2.233, 2.562, -14.441], [-3.646, 6.694, -14.079], [-1.668, 4.924, -12.962], [-4.038, 3.271, -12.467], [0.573, 7.285, -12.261], [0.028, 1.89, -12.275], [1.082, 4.568, -11.999], [-2.656, 7.832, -11.658], [1.48, 6.352, -10.35], [-4.692, 3.694, -10.256], [-1.561, 3.583, -10.185], [-4.854, 6.171, -10.142], [-1.579, 5.87, -10.108], [-0.01, 0.046, -9.235], [-3.174, 3.298, -9.068], [0.015, 6.341, -9.054], [-3.202, 6.326, -9.053], [-0.002, 3.231, -9.004], [-3.182, 8.021, -8.025], [-0.016, 8.021, -8.006], [-0.05, 1.593, -7.954], [0.047, 4.801, -7.863], [-3.21, 4.802, -7.84], [-1.601, 8.021, -6.846], [-1.633, 1.593, -6.822], [1.648, 4.81, -6.798], [-4.841, 4.796, -6.787], [-1.586, 4.809, -6.759], [-4.82, 3.195, -5.672], [1.609, 3.204, -5.664], [1.606, 6.411, -5.67], [-1.606, 3.194, -5.662], [-1.597, 6.424, -5.67], [0.003, 6.412, -4.535], [-3.211, 3.2, -4.535], [-3.199, 6.409, -4.533], [-0.002, 0.001, -4.532], [0.0, 3.205, -4.534], [-3.205, 1.602, -3.399], [-3.205, 4.807, -3.399], [-3.205, 8.012, -3.399], [0.0, 1.602, -3.399], [0.0, 4.807, -3.399], [1.602, 4.807, -2.266], [-1.602, 1.602, -2.266], [-1.602, 4.807, -2.266], [-1.602, 8.012, -2.266], [-4.807, 4.807, -2.266], [1.602, 6.409, -1.133], [-1.602, 3.205, -1.133], [-1.602, 6.409, -1.133], [-4.807, 3.205, -1.133], [1.602, 3.205, -1.133], [-3.205, 6.409, 0.0], [0.0, 0.0, 0.0], [0.0, 3.205, 0.0], [0.0, 6.409, 0.0], [-3.205, 3.205, 0.0], [-3.205, 8.012, 1.133], [0.0, 1.602, 1.133], [0.0, 4.807, 1.133], [-3.205, 1.602, 1.133], [-3.205, 4.807, 1.133], [-1.602, 4.807, 2.266], [-1.602, 8.012, 2.266], [-4.807, 4.807, 2.266], [1.602, 4.807, 2.266], [-1.602, 1.602, 2.266], [-1.602, 6.409, 3.399], [-4.807, 3.205, 3.399], [1.602, 3.205, 3.399], [1.602, 6.409, 3.399], [-1.602, 3.205, 3.399], [0.0, 3.212, 4.531], [0.005, 6.41, 4.534], [-3.206, 3.2, 4.537], [-3.204, 6.406, 4.526], [0.001, 0.006, 4.534], [0.007, 4.811, 5.672], [-3.195, 1.594, 5.678], [-3.197, 4.808, 5.665], [-3.201, 8.006, 5.654], [-0.005, 1.619, 5.669], [-4.808, 4.83, 6.779], [-1.609, 7.975, 6.782], [1.62, 4.833, 6.797], [-1.593, 4.786, 6.803], [-1.594, 1.621, 6.836], [-4.806, 3.194, 7.841], [1.606, 3.25, 7.929], [-1.596, 6.356, 7.945], [1.626, 6.425, 7.964], [-1.598, 3.224, 8.0], [-3.288, 3.208, 9.029], [-6.325, 3.219, 9.044], [-3.21, 6.38, 9.084], [0.005, 6.407, 9.084], [0.039, 3.242, 9.138], [-2.997, 8.009, 10.118], [-3.23, 1.629, 10.156], [-3.683, 4.759, 10.186], [0.38, 1.618, 10.207], [0.116, 4.864, 10.29], [1.905, 4.876, 11.757], [-1.576, 7.918, 11.94], [-1.779, 1.084, 12.339], [-3.015, 3.889, 12.244], [-0.711, 5.026, 12.47], [-5.065, 5.706, 13.094], [-3.287, 7.813, 14.146], [-1.265, 3.076, 14.403], [-4.11, 2.763, 14.62], [-2.484, 5.384, 14.51], [-0.296, 0.704, 14.808], [0.482, 5.347, 15.144], [-0.043, 2.52, 16.838], [-1.652, 7.154, 16.426], [-4.148, 6.579, 16.384], [-2.365, 1.431, 16.558], [-2.191, 4.37, 17.169], [3.017, 5.999, 17.522], [-4.551, 4.79, 18.589], [-0.227, 6.143, 18.449], [1.112, 4.025, 18.786], [-3.878, 2.273, 18.686], [-2.676, 6.694, 19.75], [-1.07, 2.167, 19.532], [1.634, 6.015, 20.486], [-2.992, 3.961, 20.757], [-5.496, 3.282, 20.619], [-0.491, 4.7, 20.941], [-0.26, 7.769, 21.832], [1.325, 2.564, 21.978], [-3.23, 7.894, 22.369], [-1.391, 3.121, 22.964], [-0.745, 0.642, 22.877], [-2.24, 5.586, 22.845]]}}], "notes_on_the_results": {"notes": ["in cell 1 the two interfaces together are rich in the semiconductor's anions, as the search could choose among a face's endings and add atoms; a real contact with fewer to draw on could have another barrier", "the search could add or remove atoms at the chemical potentials given, as if from a reservoir, and the interface energy includes what that gained; had the two crystals been their only source, with pure elements left over, the same cells would give 1.30 J/m², or less if those elements reacted in turn"]}, "run_times": ["structure search with the learned potential PET-MAD (141 atoms): 646 s on 16 vCPUs (AMD EPYC).", "r²SCAN relaxation in our DFT code (141 atoms): 135 s on 16 vCPUs (AMD EPYC).", "r²SCAN single point in our DFT code (141 atoms): 501 s on 16 vCPUs (Intel Xeon)."]}